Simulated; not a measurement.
{"formula": "Ge2OF2", "space_group": "C2/m", "property": "relaxed structure and formation energy", "method": {"name": "r²SCAN+rVV10", "program": "dft", "known_error": "On crystals of molecules or chains in our tests, it missed measured formation enthalpies by 0.07 eV per atom and volumes by 3% on average; but in 131 F-rich crystals, r²SCAN+rVV10, mostly without a U, made every volume smaller than the measured one, by 6% on average. Its competing phases and elements may have used one too. Put on one zero, their energies agreed within 0.13 meV per atom in nine of ten, but about one magnetic run in fifty ended in another state."}, "notes": ["A learned potential took the relaxation's first steps, and DFT finished it. No distortion of lower symmetry was looked for, except any that an order of spins or orbitals brings, so the crystal may be unstable against one.", "The hull is built from a list of measured and predicted phases of these elements, in the same method. Most of those were relaxed by a learned potential and then loosely by DFT, which in a few left the potential's cell as it was.", "A label such as Ge1 counts that element's sites, in the structure's order.", "The formation energy is relative to diamond Ge, O₂ molecules and F₂ molecules.", "The gap in r²SCAN+rVV10 is typically 20 to 30% too narrow, by our tests."], "structure": {"cell": {"a": 8.697, "b": 7.783, "c": 4.743, "beta": 100.43}, "sites": [["Ge", "4g", 0, 0.1899, 0], ["Ge", "4i", 0.2772, 0, 0.5178], ["O", "4i", 0.1092, 0, 0.2015], ["F", "8j", 0.1729, 0.1713, 0.7011]], "relaxed_in": "r²SCAN+rVV10", "before_relaxation": {"source": "a calculated one from the Alexandria database", "space_group": "C2/m", "cell": {"a": 8.958, "b": 8.153, "c": 4.908, "beta": 100.59}, "sites": [["Ge", "4g", 0, 0.1835, 0], ["Ge", "4i", 0.269, 0, 0.5211], ["O", "4i", 0.1091, 0, 0.1998], ["F", "8j", 0.1689, 0.1704, 0.6996]]}}, "values": {"formation_energy_eV_per_atom": -1.834, "energy_above_hull_meV_per_atom": 71, "cohesive_energy_eV_per_atom": 4.38, "band_gap_eV": 3.5, "gap_is_direct": false, "least_direct_gap_eV": 3.68, "density_g_per_cm3": 4.19, "volume_Å3_per_atom": 15.79, "magnetic_order": "none", "dimensions_of_bonding": 1, "is_polar": false, "nearest_neighbours_Å": {"Ge–O": 1.9, "Ge–F": 1.91}, "neighbours": {"Ge1": "2 O at 1.92 Å (79° apart) and 2 F at 2.25 Å [GeO₂F₂, all to one side, with angles of 79, 86, 88 and 173°]", "Ge2": "1 O at 1.90 Å and 2 F at 1.91 Å [GeOF₂ trigonal pyramid]", "O": "3 Ge (1 at 1.90 and 2 at 1.92 Å)", "F": "2 Ge at 1.91 and 2.25 Å (139° apart)"}, "shortest_distances_of_other_pairs_Å": {"Ge–Ge": 2.96}, "lowest_mixture_of_other_formulas": [{"formula": "Ge3F8", "space_group": "P2_1/c", "share_of_atoms": 0.55, "formation_energy_eV_per_atom": -2.425, "structure_is_from": "the Materials Project"}, {"formula": "GeO2", "space_group": "P4_2/mnm", "share_of_atoms": 0.3, "formation_energy_eV_per_atom": -1.903, "structure_is_from": "the Materials Project"}, {"formula": "Ge", "share_of_atoms": 0.15}], "energy_above_that_mixture_meV_per_atom": 71}, "notes_on_the_results": {"notes": ["Through its 2 O and 2 F, Ge1 shares an edge with 1 Ge, and corners with 4 Ge (Ge–O/F–Ge 130 to 139°). Through its 1 O and 2 F, Ge2 shares corners with 4 Ge (Ge–O/F–Ge 130 to 139°).", "The strongest bonds, judged by their lengths, form chains, and the shortest contact between those is F–F at 2.80 Å.", "Learned potentials relaxed some other structures of this formula and put them higher, and DFT didn't calculate them. The nearest is in space group P4_2/nmc, and is estimated to lie about 90 meV per atom higher.", "The relaxed crystal is itself among the listed phases, one built by analogy.", "No moments survive from a start with parallel spins.", "The band gap is indirect, from a point near k = (0.21, 0, −0.23) to a point near k = (0, 0.71, 0.48). The least direct gap lies at a point near k = (0.02, 0.35, 0.06). Here k is in the reciprocal axes of the conventional cell."]}, "run_times": {"relaxation_and_ground_state": ["The learned potential PET-MAD, first guess at the structure, which DFT may not use (10 atoms): 10 s on 4 vCPUs (AMD EPYC).", "r²SCAN+rVV10 single point (10 atoms, 60 k-points, spin-polarised): 18 s on 4 vCPUs (AMD EPYC).", "r²SCAN+rVV10 relaxation, 2 runs (10 atoms): 11 s (256 k-points, 2 steps) and 13 s (60 k-points, 11 steps) on 16 vCPUs (AMD EPYC).", "r²SCAN+rVV10 single point with band energies (10 atoms, 60 k-points, bands at 130 k-points): 7 s on 16 vCPUs (AMD EPYC).", "r²SCAN+rVV10 single point with band energies, 2 runs (10 atoms, 60 k-points): 10 s (bands at 65 k-points) and 17 s (bands at 45 k-points) on 4 vCPUs (AMD EPYC).", "Together these used 12 vCPU-minutes."]}}